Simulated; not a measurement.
{"material": "amorphous In₇₁Ga₁₆Si₁₃ oxide", "family": "amorphous oxide semiconductors", "design": {"base": "In", "second": "Ga", "second_percent": 16, "third": "Si", "third_percent": 13, "fourth": null, "fourth_percent": 0}, "nominal_atomic_percent": {"Ga": 6.24, "In": 27.68, "O": 61.01, "Si": 5.07}, "method": "One cell of this glass, which learned potentials quenched from the melt and DFT then relaxed. One cell's values scatter about the glass's. Springs kept the hot anions from pairing. So fast a quench leaves more disorder than a real glass has, and the composition may really crystallise or unmix. VASP then calculated the cells in r²SCAN+rVV10 at one k-point, without spin. A cell counts as relaxed if no force is over 0.15 eV/Å. A learned potential proposes how the ions follow a strain or a field, and directions in which it slides are pinned. That can leave one cell's modulus a fifth too high. The moduli are Voigt's averages, an upper bound. Neighbours are counted within 1.32 times the cation's usual distance to its three nearest anions, and their means are over the cations. The mean bond length averages each kind of bond's median. The formation energy is from the elements' crystals and molecules, whose runs had their own cutoff and k-meshes, with no correction. The electrons' responses are plain r²SCAN's. ε∞ is from our DFT code, by perturbation theory on a 3×3×3 mesh, with the cells as VASP had relaxed them. The ions' part of κ is VASP's, with Born charges from a finite field at one k-point. The spectrum is VASP's, of independent electrons on a 3×3×3 mesh, with the empty bands raised by HSE06's shift. Tauc's line is fitted where α is 30,000 to 200,000 per cm, and no gap is given where it ends well below the cells' lowest transitions. The index is at 633 nm, from our DFT code's ε∞, with that spectrum's dispersion.", "check_against_measurements": {"summary": "Against measurements on dense films and bulk glasses of oxides and oxynitrides, this method's mean error, and its root-mean-square error in a change, were: density 1% low and 5% (45 cases); Young's modulus 18% low and 21% (29 cases); index 1% high and 3% (34 cases); dielectric constant κ 3% low and 37% (76 cases); Tauc gap 13% low and 23% (31 cases, and 1 with no value). Over amorphous materials of all sorts, they were 1% high and 2% for 50 bond lengths, and 1% high and 13% for 53 coordination numbers. No formation energy or thermal conductivity was compared. Those cases had ε∞ from VASP's finite field at one k-point, so the index and κ with our DFT code's ε∞ haven't been compared with measurements.", "properties": {"density": {"bar": "met", "least_change_taken_as_resolved": "12%"}, "Young's modulus": {"bar": "missed, with an error in a change of 21% (23% among films), against a bar of 11% and 64% for predicting no change", "least_change_taken_as_resolved": "26%"}, "refractive index": {"bar": "missed, with an error in a change of 4.1% among films, against a bar of 3.5% and 19% for predicting no change", "least_change_taken_as_resolved": "7%"}, "dielectric constant κ": {"bar": "missed, with an error in a change of 37% (45% among films), against a bar of 15% and 90% for predicting no change", "least_change_taken_as_resolved": "57%"}, "mean bond length": {"bar": "missed, with an error in a change of 2.7% among films, against a bar of 2% and 22% for predicting no change", "least_change_taken_as_resolved": "4%"}, "mean coordination number": {"bar": "missed, with an error in a change of 13% (15% among films), against a bar of 10% and 69% for predicting no change", "least_change_taken_as_resolved": "17%"}}}, "atoms_in_the_cell": {"Ga": 6, "In": 28, "O": 61, "Si": 5}, "density_g_per_cm3": 6.197, "youngs_modulus_gpa": 118.898, "mean_coordination": 5.41, "mean_bond_length_angstrom": 2.076, "formation_energy_ev_per_atom": -2.013, "static_dielectric_constant": 14.017, "refractive_index": 2.049, "bulk_modulus_gpa": 109.583, "shear_modulus_gpa": 45.066, "electronic_dielectric_constant": 4.017, "hse06_gap_between_levels_at_gamma_ev": 2.508, "failures": [], "structure_from_the_learned_potential": {"cubic_cell_side_angstrom": 10.859, "positions_angstrom": {"Ga": [[8.075, 5.748, 4.145], [0.882, 2.687, 0.508], [3.549, 8.382, 8.738], [3.474, 0.254, 3.12], [0.336, 7.296, 8.658], [6.233, 0.306, 6.719]], "In": [[9.411, 4.53, 9.371], [9.236, 9.654, 10.246], [6.012, 0.692, 1.551], [5.649, 2.742, 4.486], [4.548, 5.606, 3.361], [8.165, 10.194, 4.543], [7.177, 4.005, 1.097], [3.772, 8.526, 1.048], [6.574, 7.137, 9.971], [0.142, 8.19, 5.114], [2.757, 6.251, 6.229], [4.462, 1.199, 9.029], [8.425, 2.671, 6.084], [7.988, 7.767, 7.225], [9.312, 6.67, 1.03], [9.119, 1.204, 1.606], [4.899, 8.574, 5.182], [3.831, 3.168, 0.801], [1.011, 2.862, 7.984], [10.319, 10.566, 7.293], [10.215, 5.342, 6.262], [0.478, 9.746, 1.932], [2.748, 10.659, 6.582], [6.007, 5.288, 6.516], [0.476, 1.015, 4.443], [10.5, 4.357, 3.098], [1.909, 5.744, 10.722], [1.51, 10.743, 9.984]], "O": [[2.129, 7.332, 9.263], [10.708, 6.181, 10.3], [8.561, 5.197, 2.333], [7.886, 8.583, 9.164], [9.812, 3.619, 7.439], [0.404, 6.023, 2.078], [5.214, 4.469, 1.716], [0.896, 7.033, 6.711], [5.117, 7.835, 2.847], [6.273, 6.761, 7.97], [7.944, 6.03, 5.996], [7.032, 1.069, 5.196], [6.453, 3.247, 6.466], [3.728, 3.77, 4.677], [10.829, 9.155, 8.848], [2.82, 6.752, 1.596], [1.766, 4.789, 8.711], [6.587, 0.934, 8.491], [1.128, 3.095, 3.846], [7.106, 7.696, 1.091], [3.307, 10.251, 8.918], [10.855, 3.078, 9.822], [2.119, 1.775, 5.695], [3.96, 4.755, 10.109], [2.42, 6.041, 4.014], [4.056, 5.148, 7.439], [9.707, 1.072, 5.79], [10.312, 2.85, 1.671], [6.922, 9.879, 2.787], [7.704, 0.352, 0.083], [9.766, 10.826, 3.236], [1.988, 4.064, 1.136], [2.318, 1.607, 0.083], [0.918, 10.061, 5.707], [1.241, 8.262, 3.286], [4.325, 10.364, 1.649], [4.696, 6.547, 5.292], [4.626, 1.732, 2.956], [9.26, 9.061, 6.03], [9.716, 8.642, 1.151], [3.26, 2.772, 8.394], [7.605, 7.597, 3.74], [7.371, 2.198, 2.211], [1.673, 0.373, 2.885], [1.893, 9.237, 0.507], [1.51, 4.306, 6.14], [9.616, 6.406, 8.026], [4.529, 0.782, 6.937], [3.77, 10.181, 4.67], [9.088, 0.587, 8.787], [1.144, 0.77, 8.05], [9.172, 4.009, 4.693], [3.492, 8.426, 6.881], [10.574, 0.243, 0.378], [10.141, 6.377, 4.457], [5.236, 1.887, 10.819], [4.708, 8.041, 10.135], [6.36, 4.757, 4.173], [7.962, 2.829, 10.016], [7.907, 5.493, 10.556], [6.605, 9.42, 6.112]], "Si": [[6.716, 8.239, 2.553], [7.824, 1.284, 9.531], [2.22, 3.284, 5.051], [1.661, 6.763, 2.78], [3.352, 4.371, 8.667]]}}, "structure_relaxed_by_dft": {"cubic_cell_side_angstrom": 10.837, "positions_angstrom": {"Ga": [[8.085, 5.767, 4.129], [0.851, 2.61, 0.521], [3.557, 8.351, 8.718], [3.448, 0.26, 3.099], [0.335, 7.281, 8.654], [6.238, 0.323, 6.684]], "In": [[9.394, 4.527, 9.361], [9.207, 9.65, 10.228], [5.973, 0.685, 1.517], [5.709, 2.748, 4.376], [4.521, 5.597, 3.341], [8.107, 10.065, 4.505], [7.153, 4.002, 1.106], [3.751, 8.486, 1.047], [6.55, 7.092, 9.946], [0.149, 8.189, 5.111], [2.749, 6.232, 6.234], [4.45, 1.196, 9.01], [8.424, 2.676, 6.059], [7.957, 7.76, 7.222], [9.286, 6.672, 1.023], [9.057, 1.175, 1.654], [4.878, 8.544, 5.163], [3.8, 3.131, 0.844], [0.997, 2.854, 7.962], [10.315, 10.557, 7.278], [10.198, 5.348, 6.247], [0.459, 9.728, 1.94], [2.752, 10.644, 6.556], [5.987, 5.27, 6.481], [0.472, 1.038, 4.428], [10.503, 4.347, 3.073], [1.89, 5.705, 10.725], [1.517, 10.687, 9.967]], "O": [[2.135, 7.304, 9.264], [10.68, 6.172, 10.285], [8.555, 5.195, 2.321], [7.853, 8.565, 9.166], [9.786, 3.637, 7.435], [0.4, 6.037, 2.058], [5.191, 4.461, 1.708], [0.888, 7.017, 6.705], [5.107, 7.827, 2.863], [6.237, 6.743, 7.945], [7.923, 6.033, 5.98], [7.067, 1.037, 5.15], [6.446, 3.231, 6.394], [3.762, 3.771, 4.635], [10.816, 9.148, 8.847], [2.848, 6.697, 1.633], [1.752, 4.784, 8.691], [6.587, 0.946, 8.465], [1.151, 3.099, 3.826], [7.081, 7.634, 1.095], [3.325, 10.217, 8.919], [10.833, 3.069, 9.81], [2.17, 1.754, 5.641], [3.93, 4.735, 10.12], [2.377, 6.023, 4.042], [4.054, 5.126, 7.434], [9.78, 1.158, 5.841], [10.261, 2.807, 1.698], [6.893, 9.881, 2.719], [7.677, 0.368, 0.087], [9.724, 10.776, 3.271], [1.942, 4.021, 1.155], [2.326, 1.571, 0.092], [0.923, 10.047, 5.685], [1.262, 8.262, 3.283], [4.294, 10.329, 1.628], [4.679, 6.52, 5.272], [4.582, 1.753, 2.9], [9.242, 9.058, 6.038], [9.662, 8.647, 1.17], [3.244, 2.76, 8.385], [7.624, 7.664, 3.736], [7.311, 2.202, 2.252], [1.647, 0.393, 2.859], [1.864, 9.176, 0.521], [1.531, 4.275, 6.132], [9.578, 6.411, 8.013], [4.528, 0.779, 6.919], [3.771, 10.162, 4.643], [9.08, 0.593, 8.777], [1.173, 0.764, 8.035], [9.186, 4.017, 4.678], [3.471, 8.402, 6.855], [10.549, 0.265, 0.397], [10.116, 6.401, 4.434], [5.236, 1.906, 10.787], [4.711, 8.014, 10.127], [6.375, 4.779, 4.12], [7.947, 2.844, 10.007], [7.88, 5.476, 10.534], [6.582, 9.384, 6.095]], "Si": [[6.691, 8.237, 2.531], [7.814, 1.3, 9.512], [2.256, 3.274, 5.026], [1.657, 6.752, 2.79], [3.341, 4.358, 8.664]]}}, "run_times": ["r²SCAN response to a field in our DFT code, 4 runs (100 atoms): 26 to 35 s each on one H100."]}